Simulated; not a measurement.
{"formula": "SmCu2In", "space_group": "Fm-3m", "property": "surface energy and work function", "of": {"face": "(1 1 1)", "terminations": ["Cu, with In at 0.96 Å beneath it as cut", "Sm, with Cu at 0.96 Å beneath it as cut"]}, "method": {"name": "r²SCAN on a slab", "program": "our DFT code", "known_error": "In our r²SCAN tests, work functions were 0.2 eV too low on average and up to 0.7 (37 faces of 16 crystals), and five elements' mean surface energies within 21% of measurement; compounds' are untested."}, "notes": ["The surface stress is rough: in our test on one face of a metal, it went from 0.8 to 1.9 N/m with the mesh and the thickness.", "The cut breaks 20.8 Sm–Cu (2.89 Å), 15.6 Cu–Cu (3.33 Å), 15.6 Sm–In (3.33 Å) and 10.4 Cu–In (2.89 Å) bonds per nm², for the two new faces together.", "The slab's two sides differ, so its energy and stress are their means, and any pair of numbers is in the order of the terminations.", "The slab is bare and stoichiometric. A learned potential (PET-OMat) chose its cut and starting positions, from which r²SCAN relaxed it, with its middle held. A reconstruction may have been missed, and no other thickness was tried.", "The remaining notes are on the crystal's structure and ground state.", "Sm is calculated as trivalent, with its 4f electrons held in the core, so their moment and levels are left out. Its PAW file is pslibrary's, regenerated with an added f projector that was set by agreement with VASP."], "caution": "Some of these results are doubtful; see the notes after them.", "structure": {"cell": {"a": 6.669}, "sites": [["Sm", "4a", 0, 0, 0], ["Cu", "8c", 0.25, 0.25, 0.25], ["In", "4b", 0.5, 0.5, 0.5]], "relaxed_in": "r²SCAN", "starting_structure": "a measured one from the Crystallography Open Database", "slab": {"atoms": 16, "thickness_A": 15.4, "surface_cell": {"a": 4.72, "b": 4.72, "gamma": 120.0}}}, "values": {"mean_surface_energy_J_per_m2": 1.28, "work_function_eV": [4.05, 2.4], "mean_tensile_surface_stress_averaged_over_directions_N_per_m": 3.0, "outer_atoms_move_out_from_slab_middle_A": [{"Cu": -0.19}, {"Sm": -0.04}]}, "ground_state": {"method": "r²SCAN", "program": "our DFT code", "energy_above_hull_meV_per_atom": 24, "magnetic_order_without_4f_moments": "none"}, "notes_on_the_results": {"notes": ["Relaxing moves Cu atoms by up to 1.2 Å, so the values are of a face that has rearranged, and may no longer end as it was cut."]}, "run_times": {"this_property": ["The learned potential PET-OMat, first guess at the structure, which DFT may not use (4 atoms): 9 s on 4 vCPUs (AMD EPYC).", "The learned potential PET-OMat, screening and relaxations of candidate slabs, 3 runs (at most 112 atoms): from 38 s (1 face) to 2.5 min (8 faces) on 16 vCPUs (AMD EPYC), summing to 4.0 min.", "Our DFT code, r²SCAN relaxation in a fixed cell, 3 runs (cell with vacuum): from 13 s (16 atoms, 64 k-points, 4 steps) to 1.7 min (28 atoms, 48 k-points, 5 steps) on 16 vCPUs (Intel Xeon), summing to 3.3 min.", "Our DFT code, r²SCAN single point, 3 runs (cell with vacuum): from 29 s (16 atoms, 144 k-points) to 3.5 min (40 atoms, 81 k-points) on 16 vCPUs (Intel Xeon), summing to 4.7 min.", "Our DFT code, r²SCAN single point, 3 runs: from 35 s (4 atoms, 2,448 k-points) to 71 s (4 atoms, 3,024 k-points) on 4 vCPUs (Intel Xeon), summing to 2.9 min.", "Together these used 3.4 vCPU-hours.", "These runs were for 3 cuts of its faces together."]}}